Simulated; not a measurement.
{"material": "amorphous Ta₀.₇Ti₀.₃O₂.₃₅ on monolayer MoS₂", "family": "amorphous insulators on monolayer channels", "design": {"channel": "MoS2", "host": "Ta", "guest": "Ti", "share": 0.3, "nitrogen": 0}, "what": "one periodic stack of amorphous Ta₀.₇Ti₀.₃O₂.₃₅ and monolayer MoS₂, with two interfaces", "formula": "Mo12Ta24Ti10H8O84S24", "method": "A stack is periodic, with one perfect trigonal prismatic sheet of 12 formula units between the two faces of a film of the insulator. The film was melted and quenched alone by the learned potential PET-MAD, with every mass set to 25 u, and four hydrogens on each face, which extra anions balance (two H₂O in an oxide). Restraints kept it within 21 Å, the anions apart, and each hydrogen on an anion near its face. That potential, with D3's dispersion, laid the sheet on the film and set the stack's height. Then r²SCAN+rVV10 relaxed its atoms for up to about eight steps at Γ, and r²SCAN at one other k-point lined up the sheet and the film's middle by the potentials at their atoms. The insulator's edges are medians over 6 cells of the glass alone, which PET-MAD quenched and r²SCAN relaxed. They are from PBE0 with 1/ε∞ of exact exchange, in one snapshot of PET-MAD's zero-point and 300 K vibrations. The sheet is cut from the 2H crystal, as r²SCAN+rVV10 relaxes that. Its edges are the free sheet's in HSE06, each moved as spin–orbit coupling moves r²SCAN's. The code is our DFT code, but for the crystal, the spin–orbit shifts and the glass's ε∞, which are VASP's.", "check_against_measurements": {"summary": "This method failed its check, against 20 barriers for holes by photoemission on MoS₂ and WS₂ of one or more layers. A change of insulator was 1.31 eV off (root mean square), where 0.5 was allowed and predicting no change gives 1.28. The values were 1.0 eV off, and the worst, one each of TiO₂ and ZnO, 2.5 eV. Three changes of channel on silica were 0.95 eV off, against 0.57. Six conduction edges by internal photoemission were from 0.4 eV too low to 1.4 eV too high. These figures are from before hydrogen was tethered to the anions in the melt. The channel's gap, which the barrier for electrons subtracts, is unchecked, as are the density, the permittivity and the bonds.", "properties": {}}, "caveats": ["The barriers rest on the dipoles of the film's faces, which the potential and the assumed amount of hydrogen set, and the standard errors leave that out. The potential feels no long-range field, and nothing keeps a film unpolarised. So a stack's barriers are for the film's middle, between faces whose own can differ by 2 eV. An insulator that is grown on a sheet may meet it quite differently, and its screening of the sheet's gap isn't included.", "A stack has a gap if r²SCAN gives it over 0.3 eV at its one k-point. The others are averaged in, and the mean is unsound if they are the majority.", "By our own rule, a cell is partly crystallised if its cations' strongest Bragg peak is over half a perfect crystal's. Glassy ones have 0.15 to 0.4 of it, and some lie between.", "The hybrid's gaps of these glasses can miss those of real films by about 2 eV either way. Silica's is 9.9 eV against a measured 8.9 (Afanas'ev and Stesmans, 2000).", "The quick quench leaves defects in some films, such as molecules of water, or silicon with under four anions."], "this_stack": {"electron_barrier_ev": 0.773, "hole_barrier_ev": 2.334, "r2scan_gap_at_one_k_point_ev": 1.869}, "mean_of_all_stacks": {"electron_barrier_ev": 0.908, "hole_barrier_ev": 2.202, "percent_with_a_gap": 100.0}, "partly_crystallised": false, "strongest_bragg_peak_of_the_cations": 0.293, "closest_pair_across_without_hydrogen": {"atoms": "S–O", "angstrom": 2.79}, "hydrogens_on_no_anion": 0, "quench_ps": 14.1, "structure_from_learned_potential": {"lattice_angstrom": [[11.0, 0.0, 0.0], [-5.5, 9.526, 0.0], [0.0, 0.0, 24.954]], "sites_fractional": [["Mo", 0.166, 0.6674, 0.0561], ["S", 0.8333, 0.3347, 0.9941], ["S", 0.8332, 0.3345, 0.1188], ["Mo", 0.3327, 0.0007, 0.0564], ["S", 0.999, 0.6676, 0.9942], ["S", 0.9999, 0.6668, 0.119], ["Mo", 0.1668, 0.1681, 0.0568], ["S", 0.8338, 0.8356, 0.9957], ["S", 0.8328, 0.8341, 0.1196], ["Mo", 0.3324, 0.4998, 0.0559], ["S", 0.0002, 0.1673, 0.9945], ["S", 0.0005, 0.1685, 0.1191], ["Mo", 0.4997, 0.8339, 0.0559], ["S", 0.166, 0.5007, 0.9937], ["S", 0.1665, 0.5012, 0.1185], ["Mo", 0.4995, 0.3344, 0.0563], ["S", 0.1658, 0.0014, 0.9947], ["S", 0.1663, 0.0011, 0.1187], ["Mo", 0.6665, 0.6673, 0.0569], ["S", 0.3327, 0.3332, 0.994], ["S", 0.3333, 0.3348, 0.1187], ["Mo", 0.8342, 0.0012, 0.057], ["S", 0.5004, 0.6673, 0.9939], ["S", 0.4981, 0.6666, 0.1181], ["Mo", 0.6673, 0.1677, 0.0563], ["S", 0.3329, 0.8349, 0.9938], ["S", 0.333, 0.834, 0.1184], ["Mo", 0.8333, 0.5009, 0.0566], ["S", 0.4997, 0.1674, 0.9943], ["S", 0.4998, 0.1679, 0.1182], ["Mo", 0.9995, 0.8336, 0.0572], ["S", 0.667, 0.5014, 0.9945], ["S", 0.6662, 0.5006, 0.1188], ["Mo", 0.9997, 0.3342, 0.0563], ["S", 0.6675, 0.001, 0.994], ["S", 0.6672, 0.0003, 0.118], ["O", 0.6284, 0.2243, 0.7735], ["O", 0.1008, 0.7333, 0.566], ["O", 0.1696, 0.726, 0.7781], ["O", 0.4868, 0.1742, 0.5885], ["O", 0.0113, 0.8969, 0.239], ["Ta", 0.2918, 0.3479, 0.4702], ["Ti", 0.6924, 0.4888, 0.2676], ["Ta", 0.8636, 0.9948, 0.3448], ["O", 0.3907, 0.7645, 0.2746], ["O", 0.2894, 0.7101, 0.4969], ["O", 0.5559, 0.5115, 0.2973], ["Ta", 0.7302, 0.3468, 0.7092], ["O", 0.8118, 0.6554, 0.2385], ["O", 0.1469, 0.4967, 0.3234], ["O", 0.7842, 0.1319, 0.8369], ["Ta", 0.9714, 0.8407, 0.848], ["O", 0.7857, 0.0694, 0.4829], ["O", 0.9375, 0.6433, 0.8428], ["Ta", 0.2944, 0.8469, 0.8393], ["O", 0.0896, 0.8021, 0.4765], ["O", 0.7979, 0.7539, 0.8859], ["O", 0.7659, 0.7826, 0.6918], ["O", 0.2616, 0.0169, 0.3942], ["Ta", 0.94, 0.3021, 0.5988], ["O", 0.3913, 0.5404, 0.4915], ["O", 0.5041, 0.6156, 0.67], ["O", 0.6467, 0.1726, 0.6741], ["O", 0.9839, 0.0192, 0.8485], ["O", 0.4053, 0.7401, 0.7147], ["O", 0.9716, 0.7257, 0.3826], ["O", 0.5515, 0.024, 0.2188], ["O", 0.9921, 0.1921, 0.35], ["O", 0.0344, 0.2327, 0.7662], ["O", 0.6489, 0.4482, 0.6889], ["Ti", 0.0872, 0.6195, 0.5013], ["Ta", 0.9719, 0.8636, 0.6937], ["O", 0.6059, 0.7663, 0.2345], ["O", 0.1218, 0.0359, 0.4818], ["O", 0.406, 0.9404, 0.7687], ["Ta", 0.9656, 0.6113, 0.6226], ["Ti", 0.5729, 0.9242, 0.271], ["Ta", 0.8163, 0.5031, 0.4036], ["O", 0.006, 0.4894, 0.5637], ["Ti", 0.9744, 0.6285, 0.7742], ["O", 0.0205, 0.0464, 0.7006], ["O", 0.6312, 0.3137, 0.2359], ["O", 0.5106, 0.0528, 0.436], ["O", 0.5319, 0.923, 0.5528], ["O", 0.2876, 0.746, 0.3823], ["O", 0.17, 0.9164, 0.7059], ["O", 0.1047, 0.7353, 0.2895], ["O", 0.9093, 0.3907, 0.384], ["O", 0.0017, 0.2114, 0.5503], ["O", 0.7531, 0.1963, 0.5765], ["O", 0.9255, 0.1968, 0.6615], ["O", 0.2799, 0.4477, 0.4009], ["O", 0.2252, 0.0354, 0.5775], ["O", 0.0277, 0.9523, 0.3371], ["O", 0.7689, 0.9988, 0.2826], ["Ta", 0.4781, 0.7312, 0.5428], ["Ta", 0.0682, 0.3739, 0.3825], ["O", 0.494, 0.4186, 0.5974], ["O", 0.8808, 0.4428, 0.7612], ["O", 0.9505, 0.8099, 0.7735], ["O", 0.9145, 0.923, 0.5408], ["O", 0.0753, 0.3218, 0.8765], ["Ti", 0.6243, 0.9793, 0.4455], ["O", 0.2533, 0.4337, 0.722], ["O", 0.8168, 0.533, 0.3218], ["Ta", 0.2888, 0.8422, 0.706], ["O", 0.3122, 0.0652, 0.2346], ["O", 0.5293, 0.7924, 0.4635], ["Ti", 0.9715, 0.1787, 0.8317], ["Ta", 0.2987, 0.5706, 0.668], ["O", 0.6514, 0.3225, 0.407], ["Ti", 0.2339, 0.6894, 0.3136], ["Ta", 0.0754, 0.8948, 0.5454], ["O", 0.9903, 0.8258, 0.6208], ["O", 0.2767, 0.2804, 0.5386], ["O", 0.7063, 0.977, 0.3837], ["O", 0.7942, 0.5774, 0.5981], ["Ta", 0.9577, 0.0767, 0.4946], ["Ti", 0.3461, 0.2277, 0.5974], ["O", 0.7755, 0.7799, 0.3295], ["O", 0.9421, 0.6577, 0.6972], ["O", 0.1271, 0.5167, 0.4446], ["O", 0.1733, 0.6565, 0.6697], ["Ta", 0.6121, 0.8173, 0.6992], ["O", 0.3995, 0.2796, 0.4383], ["Ti", 0.6237, 0.5662, 0.6259], ["O", 0.9061, 0.5409, 0.4694], ["O", 0.8813, 0.4166, 0.6522], ["Ta", 0.0744, 0.9129, 0.4148], ["O", 0.6836, 0.5728, 0.4101], ["Ta", 0.5698, 0.0704, 0.6078], ["O", 0.4587, 0.2161, 0.3254], ["Ti", 0.612, 0.6288, 0.3568], ["O", 0.638, 0.9345, 0.6461], ["O", 0.1615, 0.8948, 0.8682], ["O", 0.612, 0.698, 0.5731], ["O", 0.4858, 0.9969, 0.8617], ["O", 0.3434, 0.6363, 0.5947], ["O", 0.5369, 0.3088, 0.8765], ["O", 0.3974, 0.9401, 0.6489], ["Ta", 0.9489, 0.7638, 0.2973], ["Ta", 0.6101, 0.0602, 0.8022], ["Ta", 0.1067, 0.2527, 0.6929], ["O", 0.0928, 0.2512, 0.4507], ["O", 0.4876, 0.6778, 0.3741], ["O", 0.648, 0.9322, 0.7615], ["Ta", 0.4615, 0.1724, 0.3984], ["O", 0.2516, 0.2303, 0.656], ["Ta", 0.4955, 0.1368, 0.2621], ["O", 0.1406, 0.4008, 0.6347], ["O", 0.5333, 0.0336, 0.3168], ["O", 0.2878, 0.7068, 0.8739], ["Ta", 0.3403, 0.643, 0.4295], ["O", 0.9205, 0.9622, 0.4227], ["H", 0.5299, 0.6707, 0.2361], ["H", 0.089, 0.9879, 0.2483], ["H", 0.6936, 0.7649, 0.2349], ["H", 0.269, 0.0068, 0.2036], ["H", 0.1368, 0.4206, 0.8699], ["H", 0.5702, 0.3125, 0.8405], ["H", 0.7551, 0.6552, 0.8941], ["H", 0.5071, 0.2144, 0.8881]]}, "structure_after_r2scan": {"lattice_angstrom": [[11.0, 0.0, 0.0], [-5.5, 9.526, 0.0], [0.0, 0.0, 24.954]], "sites_fractional": [["Mo", 0.158, 0.7046, 0.0525], ["S", 0.8253, 0.3721, 0.9901], ["S", 0.8247, 0.3712, 0.1156], ["Mo", 0.3243, 0.0377, 0.0529], ["S", 0.9906, 0.7048, 0.9903], ["S", 0.9919, 0.7044, 0.1156], ["Mo", 0.1583, 0.2051, 0.0534], ["S", 0.825, 0.8725, 0.991], ["S", 0.8247, 0.8713, 0.1163], ["Mo", 0.3244, 0.5382, 0.0524], ["S", 0.9911, 0.2039, 0.9911], ["S", 0.9917, 0.2054, 0.116], ["Mo", 0.4916, 0.8719, 0.0524], ["S", 0.1572, 0.5372, 0.9899], ["S", 0.1583, 0.5385, 0.1153], ["Mo", 0.491, 0.3718, 0.0533], ["S", 0.1573, 0.0384, 0.9908], ["S", 0.1575, 0.0377, 0.1158], ["Mo", 0.658, 0.7054, 0.0533], ["S", 0.3244, 0.3708, 0.9902], ["S", 0.3248, 0.3726, 0.1157], ["Mo", 0.8255, 0.0381, 0.0533], ["S", 0.492, 0.705, 0.9899], ["S", 0.4898, 0.7049, 0.1149], ["Mo", 0.6589, 0.2051, 0.0526], ["S", 0.3246, 0.8719, 0.9901], ["S", 0.3244, 0.8709, 0.1154], ["Mo", 0.8245, 0.538, 0.0531], ["S", 0.4911, 0.2051, 0.9907], ["S", 0.4916, 0.2042, 0.1153], ["Mo", 0.991, 0.8712, 0.0535], ["S", 0.6576, 0.5385, 0.9911], ["S", 0.6578, 0.5382, 0.116], ["Mo", 0.9913, 0.3714, 0.053], ["S", 0.6596, 0.0384, 0.9899], ["S", 0.6594, 0.0385, 0.1143], ["O", 0.6303, 0.2182, 0.7758], ["O", 0.1014, 0.7235, 0.5677], ["O", 0.1747, 0.7162, 0.7786], ["O", 0.4868, 0.1615, 0.5889], ["O", 0.009, 0.8798, 0.2411], ["Ta", 0.2896, 0.3374, 0.4725], ["Ti", 0.6944, 0.4706, 0.2711], ["Ta", 0.8672, 0.9824, 0.3441], ["O", 0.394, 0.7446, 0.2741], ["O", 0.2906, 0.7026, 0.4979], ["O", 0.5584, 0.4919, 0.3019], ["Ta", 0.7301, 0.3355, 0.7106], ["O", 0.8089, 0.6383, 0.2419], ["O", 0.1476, 0.4823, 0.3243], ["O", 0.7883, 0.1244, 0.8367], ["Ta", 0.9646, 0.8189, 0.8502], ["O", 0.7847, 0.0596, 0.4822], ["O", 0.9393, 0.624, 0.8418], ["Ta", 0.2958, 0.8354, 0.8412], ["O", 0.0911, 0.7937, 0.4785], ["O", 0.7865, 0.7198, 0.8842], ["O", 0.7625, 0.7652, 0.6924], ["O", 0.2633, 0.0099, 0.3976], ["Ta", 0.9416, 0.2924, 0.6004], ["O", 0.3899, 0.5311, 0.4933], ["O", 0.5008, 0.6018, 0.6712], ["O", 0.647, 0.1613, 0.6757], ["O", 0.9763, 0.9974, 0.8519], ["O", 0.4073, 0.7305, 0.7152], ["O", 0.9735, 0.7147, 0.3846], ["O", 0.5513, 0.006, 0.2179], ["O", 0.9911, 0.1804, 0.3516], ["O", 0.0371, 0.2097, 0.7678], ["O", 0.6503, 0.4387, 0.6911], ["Ti", 0.0903, 0.6117, 0.5034], ["Ta", 0.9693, 0.8495, 0.6954], ["O", 0.613, 0.7463, 0.2342], ["O", 0.1213, 0.0273, 0.484], ["O", 0.4074, 0.9341, 0.7695], ["Ta", 0.963, 0.5997, 0.6232], ["Ti", 0.5763, 0.9056, 0.2689], ["Ta", 0.8184, 0.4953, 0.4067], ["O", 0.0103, 0.4794, 0.5649], ["Ti", 0.979, 0.6141, 0.7742], ["O", 0.0175, 0.0328, 0.6977], ["O", 0.6349, 0.2971, 0.2385], ["O", 0.5134, 0.0423, 0.4352], ["O", 0.5321, 0.9123, 0.5542], ["O", 0.29, 0.7347, 0.3818], ["O", 0.1677, 0.9023, 0.7062], ["O", 0.1084, 0.7228, 0.291], ["O", 0.9104, 0.3807, 0.3866], ["O", 0.9998, 0.1963, 0.5526], ["O", 0.7547, 0.1854, 0.5782], ["O", 0.9258, 0.1914, 0.6648], ["O", 0.2787, 0.4371, 0.403], ["O", 0.2231, 0.0246, 0.5795], ["O", 0.0316, 0.9404, 0.3385], ["O", 0.774, 0.9842, 0.2815], ["Ta", 0.4786, 0.7202, 0.5438], ["Ta", 0.0679, 0.3622, 0.3842], ["O", 0.4966, 0.4067, 0.5994], ["O", 0.8871, 0.4286, 0.7596], ["O", 0.9502, 0.7965, 0.775], ["O", 0.9096, 0.9087, 0.541], ["O", 0.0823, 0.3069, 0.8757], ["Ti", 0.626, 0.9666, 0.4437], ["O", 0.2472, 0.4234, 0.724], ["O", 0.8238, 0.5216, 0.3244], ["Ta", 0.2901, 0.8326, 0.7078], ["O", 0.3142, 0.0448, 0.2368], ["O", 0.5296, 0.7821, 0.4645], ["Ti", 0.9723, 0.1606, 0.8336], ["Ta", 0.2973, 0.5593, 0.6688], ["O", 0.6531, 0.3159, 0.4106], ["Ti", 0.2372, 0.6738, 0.3131], ["Ta", 0.0735, 0.8843, 0.5472], ["O", 0.9864, 0.813, 0.6216], ["O", 0.2773, 0.2705, 0.541], ["O", 0.707, 0.9596, 0.3825], ["O", 0.7924, 0.5651, 0.5982], ["Ta", 0.9555, 0.0648, 0.496], ["Ti", 0.3476, 0.2163, 0.599], ["O", 0.7789, 0.7671, 0.3311], ["O", 0.9415, 0.6451, 0.6974], ["O", 0.1283, 0.5076, 0.4463], ["O", 0.1738, 0.6453, 0.6713], ["Ta", 0.6121, 0.8066, 0.7008], ["O", 0.3995, 0.2733, 0.4399], ["Ti", 0.6234, 0.5557, 0.6283], ["O", 0.9075, 0.5323, 0.4723], ["O", 0.8791, 0.4052, 0.6518], ["Ta", 0.0754, 0.9039, 0.4165], ["O", 0.6886, 0.5675, 0.4134], ["Ta", 0.5706, 0.0581, 0.609], ["O", 0.4652, 0.1969, 0.3278], ["Ti", 0.6152, 0.6168, 0.3587], ["O", 0.6386, 0.9231, 0.6472], ["O", 0.1571, 0.8766, 0.8694], ["O", 0.6114, 0.6866, 0.5746], ["O", 0.4891, 0.9846, 0.8621], ["O", 0.3436, 0.6285, 0.5957], ["O", 0.6204, 0.4075, 0.8736], ["O", 0.3989, 0.9304, 0.6503], ["Ta", 0.9503, 0.7477, 0.2996], ["Ta", 0.6123, 0.0519, 0.8031], ["Ta", 0.1075, 0.2408, 0.694], ["O", 0.0903, 0.241, 0.4526], ["O", 0.4884, 0.6629, 0.3763], ["O", 0.6495, 0.9241, 0.7619], ["Ta", 0.4633, 0.1649, 0.4013], ["O", 0.2556, 0.2201, 0.6583], ["Ta", 0.4998, 0.1179, 0.2626], ["O", 0.1449, 0.3879, 0.6342], ["O", 0.5397, 0.0127, 0.3154], ["O", 0.2914, 0.6947, 0.8739], ["Ta", 0.3404, 0.6327, 0.4302], ["O", 0.9225, 0.9527, 0.4234], ["H", 0.5341, 0.652, 0.2318], ["H", 0.0916, 0.9697, 0.2484], ["H", 0.699, 0.7411, 0.2335], ["H", 0.2764, 0.9837, 0.2059], ["H", 0.1497, 0.4042, 0.8686], ["H", 0.6315, 0.3671, 0.8403], ["H", 0.7301, 0.618, 0.8822], ["H", 0.5613, 0.322, 0.8942]]}, "definitions": "The barrier for holes is the channel's valence edge less the insulator's, and that for electrons is the insulator's conduction edge less the channel's. By our own rule, the glass's valence edge passes over one filled level for every 20 anions, which in oxides usually puts it 0.2 to 0.7 eV under the highest, and with nitrogen can put it further. Its conduction edge passes over up to as many empty levels that are spread over fewer than ten atoms.", "run_times": ["r²SCAN and HSE06 on the channel in our DFT code, 2 runs (3 to 12 atoms): 8 to 30 s each on 16 vCPUs (AMD EPYC, Intel Xeon).", "melt, quench and vibrations of the glass with PET-MAD, 6 runs (97 atoms): 1,392 to 2,177 s each on 4 vCPUs (AMD EPYC).", "r²SCAN relaxation of the glass in our DFT code, 6 runs (97 atoms): 193 to 1,051 s each on 16 vCPUs (AMD EPYC, Intel Xeon).", "levels of the glass in our DFT code, once with HSE06 and twice with dielectric-dependent PBE0, 6 runs (97 atoms): 262 to 552 s each on 16 vCPUs (AMD EPYC, Intel Xeon).", "melt and quench of the film with PET-MAD, 16 runs (126 atoms): 960 to 2,723 s each on 4 vCPUs (AMD EPYC, Intel Xeon).", "relaxation of the sheet on the film with PET-MAD and D3, 16 runs (162 atoms): 347 to 624 s each on 4 vCPUs (AMD EPYC).", "r²SCAN+rVV10 relaxation of the stack in our DFT code, 16 runs (162 atoms): 69 to 230 s each on 16 vCPUs (AMD EPYC, Intel Xeon)."]}